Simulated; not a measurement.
{"formula": "Sc2MnAlC", "space_group": "P4/mmm", "property": "orbital make-up of the electronic states", "method": {"name": "r²SCAN, with Löwdin's projections of the states", "program": "our DFT code", "known_error": "In our tests on 61 crystals, our DFT code and VASP agreed within 0.05 eV on a centre and 1 point on a share nine times in ten, but another choice of orbitals often changes a share by 10 to 60% of itself, and typically moves a centre by 0.1 eV, or by 0.3 for an early metal's d and 0.7 for a metal's p."}, "notes": ["Our DFT code projects the states on free atoms' orbitals, made orthogonal by Löwdin's method, and our own script averages over energy, so counts and shares are approximate.", "A shell's centre is the mean energy of the middle 80% of its filled states, over all its element's atoms, and its marks are the means around their 10% and 90% points. Its count includes its share of the bonds, so a formally empty shell has one too.", "Energies are from the Fermi level, and states are counted down to −12 eV, or −17 for Sc 3d, Al 3p and C 2p. A shell may have gaps between its marks, so its centre is a mean and needn't be a level. Weight in a distant band can pull a mark far out, and the centre too.", "Densities of states are of both spins, and are converged to about 5%, except beside narrow peaks and in dips. Those at the Fermi level are averaged over about 0.1 eV, so beside a steep edge they take in its tail.", "The rest of the states lies in shells that aren't named, such as most elements' outer s, or in no orbital, as between the atoms. Most metals' empty p shells aren't projected on, so their neighbours' counts and shares take in part of that weight.", "The d shell of Sc is wide enough to take in part of the neighbours' states, so its weight in the filled states and at the Fermi level can be too high.", "The remaining notes are on the crystal's structure and ground state.", "r²SCAN can give a metal moments that are too large, or that the real one lacks, and can choose the wrong order."], "values": {"filled_shells": {"Sc 3d": {"electrons_per_atom": 1.9, "centre_eV": -2.14, "lower_mark_eV": -6.1, "upper_mark_eV": -0.3}, "Mn 3d": {"electrons_per_atom": 5.5, "centre_eV": -2.97, "lower_mark_eV": -4.6, "upper_mark_eV": -1.2}, "Al 3p": {"electrons_per_atom": 2.6, "centre_eV": -1.99, "lower_mark_eV": -4.3, "upper_mark_eV": -0.6}, "C 2p": {"electrons_per_atom": 3.6, "centre_eV": -3.19, "lower_mark_eV": -5.1, "upper_mark_eV": -1.4}}, "states_at_the_fermi_level_per_eV_per_atom": 0.27, "mean_states_per_eV_per_atom_in_ranges_from_the_fermi_level": {"−1.5 to 0 eV": 0.53, "−0.3 to 0 eV": 0.44, "0 to 0.3 eV": 0.23, "0 to 1.5 eV": 0.61}, "shares_at_the_fermi_level_percent": {"Sc 3d": 55, "Al 3p": 20, "Mn 3d": 16, "C 2p": 1, "the rest": 8}, "states_at_the_fermi_level_per_eV_per_atom_of_its_element": {"Sc 3d": 0.37, "Mn 3d": 0.22, "Al 3p": 0.27, "C 2p": 0.015}}, "structure": {"cell": {"a": 4.506, "c": 3.955}, "sites": [["Sc", "2e", 0, 0.5, 0.5], ["Mn", "1a", 0, 0, 0], ["Al", "1c", 0.5, 0.5, 0], ["C", "1b", 0, 0, 0.5]], "relaxed_in": "r²SCAN", "starting_structure": "a calculated one from the Alexandria database"}, "ground_state": {"method": "r²SCAN", "program": "our DFT code", "energy_above_hull_meV_per_atom": 4, "magnetic_order": "antiferromagnetic"}, "notes_on_the_results": {"notes": ["Within 1.5 eV of the Fermi level the density of states, per eV and atom and averaged over about 0.1 eV, is highest (1.19) at +1.25 eV. Within 1.5 eV of the Fermi level it is lowest (0.20) at +0.30 eV."]}, "run_times": {"this_property": ["Our DFT code, r²SCAN single point with density of states (10 atoms, 320 k-points, 2,025-point k-mesh for the density of states, spin-polarised): 27 s on 16 vCPUs (AMD EPYC)."]}}